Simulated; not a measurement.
{"formula": "Sr2MnRh3Sb4", "space_group": "P-4m2", "property": "plasma frequency and Fermi velocity", "method": {"name": "r²SCAN", "program": "The DFT code and BoltzTraP2 26.3.1", "known_error": "In our tests on 28 metals, its plasma frequencies missed the measured ones by 13% in the median and were mostly too high, most of all in the magnets Fe and FeSn, at 1.7 and 2.6 times the measured."}, "notes": ["BoltzTraP2 interpolated the bands from 330 irreducible k-points. The sums over the Fermi surface are at 300 K, without spin–orbit coupling. The plasma frequency is Drude's, unscreened. All electrons are taken to have one mean free path λ, which isn't calculated. Correlations that make electrons heavier are left out.", "These are the figures of the magnetic order that is given, and can change much with that order.", "The remaining notes are on the crystal's structure and ground state.", "r²SCAN can give a metal moments that are too large, or that the real one lacks, and can choose the wrong order."], "structure": {"cell": {"a": 4.592, "c": 10.77}, "sites": [["Sr", "2g", 0, 0.5, 0.2518], ["Mn", "1a", 0, 0, 0], ["Rh", "1b", 0.5, 0.5, 0], ["Rh", "2g", 0, 0.5, 0.6178], ["Sb", "1c", 0.5, 0.5, 0.5], ["Sb", "1d", 0, 0, 0.5], ["Sb", "2g", 0, 0.5, 0.8651]], "relaxed_in": "r²SCAN", "starting_structure": "a calculated one from the Alexandria database"}, "values": {"plasma_frequency_eV": 3.62, "rms_fermi_velocity_1e5_m_per_s": 4.73, "resistivity_times_mean_free_path_1e-16_ohm_m2": 19.1, "lowest_plasma_frequency_eV": 1.46, "highest_plasma_frequency_eV": 4.31, "resistivity_times_mean_free_path_along_best_axis_1e-16_ohm_m2": 13.8, "resistivity_times_mean_free_path_along_worst_axis_1e-16_ohm_m2": 86.8}, "ground_state": {"method": "r²SCAN", "program": "dft", "energy_above_hull_meV_per_atom": 54, "magnetic_order": "antiferromagnetic"}, "notes_on_the_results": {"notes": ["The plasma frequency is 4.31 eV in the ab plane and 1.46 along c, with a root mean square of 3.62. On their own k-mesh, these sums have 0.51 states per eV and atom at the Fermi level.", "The resistivity times λ is 13.8 × 10⁻¹⁶ Ω m² in the ab plane and 86.8 along c, with a harmonic mean of 19.1."]}, "run_times": {"this_property": ["r²SCAN single point with band energies, 7 runs (20 atoms, 256 k-points, spin-polarised): from 60 s (bands at 63 k-points) to 6.9 min (bands at 320 k-points) on 16 vCPUs (AMD EPYC), summing to 27 min.", "BoltzTraP2, band interpolation and Boltzmann transport, 4 runs (20 atoms, 26 bands): from 8 s (30 irreducible k-points) to 9 s (330 irreducible k-points) on 4 vCPUs (AMD EPYC), summing to 33 s.", "Together these used 7.2 vCPU-hours."]}}